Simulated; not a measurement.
{"formula": "CsAgPaSe3", "space_group": "Cmcm", "property": "relaxed structure and formation energy", "method": {"name": "r²SCAN+rVV10", "program": "dft", "known_error": "On compounds of Pa to Cm in our tests, with or without rVV10, it missed over 50 measured formation enthalpies by 0.07 to 0.08 eV per atom and 147 volumes by 2.2% on average. Its competing phases and elements may have used any of our builds. Put on one zero, their energies agreed within 0.13 meV per atom in nine of ten, but about one magnetic run in fifty ended in another state."}, "notes": ["A learned potential took the relaxation's first steps, and DFT finished it. No distortion of lower symmetry was looked for, except any that an order of spins or orbitals brings, so the crystal may be unstable against one.", "The values with spin–orbit coupling rest on a further run, with no atom moved and the spins started along c. All the others leave it out. With Pa to Cm we haven't tested the coupling's effect on the formation energy against measurement, and it can differ much between functionals and between programs.", "The hull is built from a list of measured and predicted phases of these elements, in the same method. Most of those were relaxed by a learned potential and then loosely by DFT, which in a few left the potential's cell as it was.", "In our tests the cohesive energies of 22 transition metals missed by 0.4 eV per atom on average, and a compound carries its elements' errors in proportion.", "In our tests the cohesive energies of Th to Cm missed by up to 1 eV per atom.", "A label such as Se1 counts that element's sites, in the structure's order.", "The formation energy is relative to bcc Cs, fcc Ag, tetragonal Pa and trigonal Se.", "Our list of phases has no other structure of this formula, so none was compared.", "Few compounds of Pa have been made, so a missing competing phase is likelier than usual.", "A partly filled 5f shell has several states in r²SCAN, and a calculation can end in one that is up to 0.1 eV per atom above the lowest, with another gap and another ranking of the magnetic orders.", "The moments on protactinium are the spins alone, without the orbital moment, which opposes the spin and is usually as large or larger. The real moments on protactinium, and their order, may be quite different, or they may vanish.", "Protactinium has no stable isotope, so this crystal is radioactive.", "Its gap is called direct or indirect in the zone of the magnetic cell, which is twice as large as the crystal's primitive cell and folds its bands. r²SCAN puts the filled 5f levels of protactinium too high and the empty ones too low, so the real gap may be much wider than r²SCAN's.", "With spin–orbit coupling a gap in r²SCAN+rVV10 is usually too narrow, so it needn't be nearer the real one than the gap without.", "r²SCAN+rVV10 can choose the wrong magnetic order, or give one to a crystal that really has none."], "caution": "Some of these results are doubtful; see the notes after them.", "structure": {"cell": {"a": 4.28, "b": 15.567, "c": 10.966}, "sites": [["Cs", "4c", 0, 0.2553, 0.25], ["Ag", "4c", 0, 0.5418, 0.25], ["Pa", "4a", 0, 0, 0], ["Se", "4c", 0, 0.9402, 0.25], ["Se", "8f", 0, 0.3779, 0.5411]], "relaxed_in": "r²SCAN+rVV10", "before_relaxation": {"source": "a guess, made by putting other elements into another crystal's structure, and relaxing or resizing it with learned potentials", "space_group": "Cmcm", "cell": {"a": 4.307, "b": 16.11, "c": 10.992}, "sites": [["Cs", "4c", 0, 0.2554, 0.25], ["Ag", "4c", 0, 0.5382, 0.25], ["Pa", "4a", 0, 0, 0], ["Se", "4c", 0, 0.9405, 0.25], ["Se", "8f", 0, 0.3829, 0.5429]]}}, "values": {"formation_energy_eV_per_atom": -1.363, "energy_above_hull_meV_per_atom": 4, "cohesive_energy_eV_per_atom": 4.52, "band_gap_eV": 0.85, "gap_is_direct": true, "least_direct_gap_eV": 0.85, "density_g_per_cm3": 6.44, "volume_Å3_per_atom": 30.44, "magnetic_order": "antiferromagnetic", "kind_of_order_is_decided_in_this_method": true, "net_moment_μB_per_formula_unit": 0.0, "formation_energy_with_spin_orbit_eV_per_atom": -1.359, "band_gap_with_spin_orbit_eV": 0.69, "dimensions_of_bonding": 3, "is_polar": false, "nearest_neighbours_Å": {"Ag–Se": 2.61, "Pa–Se": 2.9, "Cs–Se": 3.59}, "neighbours": {"Cs": "8 Se (2 at 3.59, 2 at 3.72 and 4 at 3.76 Å)", "Ag": "4 Se (2 at 2.61 and 2 at 2.66 Å) and 4 Pa at 3.54 Å [AgSe₄ tetrahedron, angles 107 to 123°]", "Pa": "6 Se at 2.90 Å and 4 Ag at 3.54 Å [PaSe₆ octahedron, angles 85 to 95°]", "Se1": "2 Ag at 2.66 Å, 2 Pa at 2.90 Å and 2 Cs at 3.59 Å", "Se2": "1 Ag at 2.61 Å, 2 Pa at 2.90 Å and 3 Cs (1 at 3.72 and 2 at 3.76 Å)"}, "shortest_distances_of_other_pairs_Å": {"Cs–Ag": 3.95}, "lowest_mixture_of_other_formulas": [{"formula": "CsPaSe3", "space_group": "Pm-3m", "share_of_atoms": 0.833, "formation_energy_eV_per_atom": -1.641, "structure_is_from": "OQMD"}, {"formula": "Ag", "share_of_atoms": 0.167}], "energy_above_that_mixture_meV_per_atom": 4}, "notes_on_the_results": {"notes": ["Through its 4 Se, Ag shares edges with 4 Pa, and corners with 2 Ag (Ag–Se–Ag 107°). Through its 6 Se, Pa shares edges with 4 Ag and 2 Pa, and corners with 2 Pa (Pa–Se–Pa 142°). That count leaves out Cs.", "The relaxed crystal is itself among the listed phases, one built by analogy with a form of CsAgUSe₃.", "Its band edges weren't searched for again with spin–orbit coupling, so its gap with that may be too wide."]}, "run_times": {"relaxation_and_ground_state": ["The learned potential PET-MAD, first guess at the structure, which DFT may not use (12 atoms): 16 s on 4 vCPUs (AMD EPYC).", "r²SCAN+rVV10 single point, 2 runs (12 atoms): 21 s (144 k-points, light settings) and 37 s (48 k-points, spin-polarised) on 4 vCPUs (Intel Xeon).", "r²SCAN+rVV10 single point, 12 runs (spin-polarised): from 10 s (12 atoms, 180 k-points, light settings) to 3.0 min (24 atoms, 90 k-points, light settings) on 16 vCPUs, summing to 13 min.", "r²SCAN+rVV10 relaxation, 2 runs (spin-polarised, 5 steps): 35 s (12 atoms, 120 k-points) and 77 s (24 atoms, 36 k-points) on 16 vCPUs (Intel Xeon).", "r²SCAN+rVV10 single point (12 atoms, 144 k-points, spin-polarised, light settings): 59 s on 16 vCPUs (Intel Xeon).", "r²SCAN+rVV10 single point with band energies, 3 runs (24 atoms, spin-polarised): from 65 s (20 k-points, bands at 16 k-points) to 3.7 min (60 k-points, bands at 86 k-points) on 16 vCPUs (Intel Xeon), summing to 7.0 min.", "r²SCAN+rVV10+SOC single point with band energies (24 atoms, 20 k-points, bands at 16 k-points): 3.0 min on 16 vCPUs (Intel Xeon).", "Together these used 6.9 vCPU-hours."]}}